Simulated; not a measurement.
{"formula": "Ti2FeCu", "space_group": "Fm-3m", "property": "Bader charges", "method": {"name": "r²SCAN, with Bader's analysis of the density", "program": "our DFT code", "known_error": "In our tests on over 100 crystals, our DFT code's and VASP's mean charges of an element differed by 0.01 e in the median, and by about 0.3 e at most, in perchlorates, where our DFT code's match a calculation with all the electrons."}, "notes": ["A Bader charge is not an oxidation state: in a salt it's usually smaller, and in an alloy it also counts how the atoms share the space.", "Our own script averages the atoms' charges, and gives any maximum of the density on a bond between two like atoms of a non-metal or metalloid to those atoms.", "Electrons between the atoms, as in an electride, count as an atom's unless the density has a maximum there.", "The remaining notes are on the crystal's structure and ground state.", "r²SCAN puts the magnetic metals Cr, Fe and Co too low in energy beside many of their compounds, so one that has been made can seem unstable, most of all where that element is among its competing phases.", "r²SCAN can give a metal moments that are too large, or that the real one lacks, and can choose the wrong order."], "caution": "The crystal's structure or ground state is in some doubt; see the notes after the results.", "structure": {"cell": {"a": 6.056}, "sites": [["Ti", "8c", 0.25, 0.25, 0.25], ["Fe", "4a", 0, 0, 0], ["Cu", "4b", 0.5, 0.5, 0.5]], "relaxed_in": "r²SCAN", "starting_structure": "a calculated one from the Alexandria database"}, "values": {"mean_charges_e": {"Ti": 1.24, "Fe": -1.32, "Cu": -1.16}, "mean_basin_volumes_Å3": {"Ti": 10.6, "Fe": 18.0, "Cu": 16.5}}, "ground_state": {"method": "r²SCAN", "program": "our DFT code", "energy_above_hull_meV_per_atom": 53, "magnetic_order": "ferrimagnetic"}, "notes_on_the_results": {"notes": ["The remaining notes are on the crystal's structure and ground state.", "Another structure of this formula, one from the Materials Project in space group P4/mmm, lies 23 meV per atom below the crystal."]}, "run_times": {"this_property": ["Our DFT code, r²SCAN single point with Bader charges (4 atoms, 16×16×16 k-mesh, spin-polarised): 49 s on 4 vCPUs (AMD EPYC)."]}}